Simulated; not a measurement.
{"formula": "Bi2O3", "space_group": "P2_1/c", "property": "relaxed structure and formation energy", "method": {"name": "r²SCAN", "program": "dft", "known_error": "On oxides and halides in our tests, it missed measured formation enthalpies by 0.07 eV per atom and volumes by 1% on average. Its competing phases and elements may have used one too. Put on one zero, their energies agreed within 0.13 meV per atom in nine of ten, but about one magnetic run in fifty ended in another state."}, "notes": ["A learned potential took the relaxation's first steps, and DFT finished it. No distortion of lower symmetry was looked for, except any that an order of spins or orbitals brings, so the crystal may be unstable against one.", "The values with spin–orbit coupling rest on a further run, with no atom moved. All the others leave it out. In our tests on four compounds of Pb, formation energies lay 0.12 eV per atom below measured enthalpies on average without the coupling, and 0.03 below with it.", "The hull is built from a list of measured and predicted phases of these elements, in the same method. Most of those were relaxed by a learned potential and then loosely by DFT, which in a few left the potential's cell as it was.", "Without spin–orbit coupling, which lowers free atoms of Tl, Pb, Bi and Po, the cohesive energy is too high.", "A label such as Bi1 counts that element's sites, in the structure's order.", "The formation energy is relative to rhombohedral Bi and O₂ molecules.", "With spin–orbit coupling a gap in r²SCAN is usually too narrow, so it needn't be nearer the real one than the gap without."], "structure": {"cell": {"a": 5.869, "b": 8.224, "c": 7.514, "beta": 112.92}, "sites": [["Bi", "4e", 0.0239, 0.1822, 0.3624], ["Bi", "4e", 0.4588, 0.5418, 0.723], ["O", "4e", 0.2321, 0.5287, 0.991], ["O", "4e", 0.265, 0.5478, 0.373], ["O", "4e", 0.2771, 0.1964, 0.2086]], "relaxed_in": "r²SCAN", "before_relaxation": {"source": "a measured one from the Crystallography Open Database", "space_group": "P2_1/c", "cell": {"a": 5.844, "b": 8.157, "c": 7.503, "beta": 112.97}, "sites": [["Bi", "4e", 0.0227, 0.1837, 0.3615], ["Bi", "4e", 0.4599, 0.5426, 0.7238], ["O", "4e", 0.232, 0.5283, 0.9894], ["O", "4e", 0.2649, 0.5477, 0.3728], ["O", "4e", 0.2771, 0.1957, 0.2074]]}}, "values": {"formation_energy_eV_per_atom": -1.284, "energy_above_hull_meV_per_atom": 0, "cohesive_energy_eV_per_atom": 3.9, "band_gap_eV": 2.76, "gap_is_direct": false, "least_direct_gap_eV": 2.97, "density_g_per_cm3": 9.27, "volume_Å3_per_atom": 16.7, "magnetic_order": "none", "formation_energy_with_spin_orbit_eV_per_atom": -1.111, "band_gap_with_spin_orbit_eV": 2.48, "least_direct_gap_with_spin_orbit_eV": 2.63, "dimensions_of_bonding": 3, "is_polar": false, "nearest_neighbours_Å": {"Bi–O": 2.12}, "neighbours": {"Bi1": "5 O (3 at 2.12 to 2.21 and 2 at 2.52 to 2.64 Å)", "Bi2": "6 O at 2.15 to 2.81 Å", "O1": "4 Bi at 2.12 to 2.81 Å", "O2": "3 Bi (1 at 2.15, 1 at 2.21 and 1 at 2.43 Å)", "O3": "4 Bi (2 at 2.21, 1 at 2.59 and 1 at 2.64 Å, the nearest two 110° apart)"}, "shortest_distances_of_other_pairs_Å": {"Bi–Bi": 3.49}, "lowest_mixture_of_other_formulas": [{"formula": "Bi25O38", "space_group": "P1", "share_of_atoms": 0.995, "formation_energy_eV_per_atom": -1.247, "structure_is_from": "the Materials Project"}, {"formula": "Bi", "share_of_atoms": 0.005}], "energy_above_that_mixture_meV_per_atom": -44}, "measured": ["Measured at an unlisted temperature: a = 5.844 Å, b = 8.157 Å, c = 7.503 Å and β = 112.97° (Ivanov et al., Powder Diffraction 16, 227, 2001; COD 1526458). The relaxed volume is 1.4% larger. In the measured cell, the relaxed fractional coordinates put every atom within 0.02 Å of its measured place.", "The measured enthalpy of formation is −1.183 eV per atom, at room temperature, taken here to be of the form with space group P2_1/c (quoted by Friedrich et al., arXiv:1811.08952, 2018).", "The measured optical gap is 2.79 eV, at an unstated temperature, by diffuse reflectance, on a powder of microrods, taken here to be of the form with space group P2_1/c (Ma et al., Materials, 2024).", "The measured bulk modulus is 85.4 GPa, where a natural mineral sample gave 107 GPa, at room temperature, by x-ray diffraction under pressure, on a powder (Pereira et al., arXiv:1402.2200, 2014).", "The measured heat capacity is 22.68 J/(K·mol of atoms), at 298 K, from smoothed data of several studies (quoted by Irtyugo et al., Journal of Siberian Federal University. Chemistry, 2012).", "The measured standard entropy is 30 J/(K·mol of atoms), at 298 K, from the heat capacity (quoted by Irtyugo et al., Journal of Siberian Federal University. Chemistry, 2012).", "The measured linear thermal expansion is (11 ± 2) × 10⁻⁶/K, averaged over the three axes, as a mean below 1,003 K, by x-ray diffraction, on a powder (Levin and Roth, Journal of Research of the National Bureau of Standards Section A: Physics and Chemistry, 1964). Expansion usually quickens as a crystal warms, so a value that takes in higher temperatures tends to lie above the one at 300 K.", "A measured enthalpy of formation is usually for about 298 K, and from the elements in their standard states. It includes zero-point motion and the heat that the compound and its elements take up from 0 K, which a calculated formation energy leaves out.", "Measured: band gap 2.8 eV (approximate).", "Measured on Bi2O3 (β, tetragonal, P-421c): band gap 2.58 eV.", "Measured: band gap 2.8 eV (α, monoclinic).", "Measured: cohesive energy 3.61 eV per atom (heats of formation).", "Measured: cohesive energy 1735.6 kJ/mol (298 K, standard enthalpy of atomisation).", "Measured: cohesive energy 1735.6 kJ/mol (298 K, enthalpy of atomisation at 298.15 K).", "Measured: density 9200 kg/m³ (bismite, 298 K).", "Measured: density 9 g/cm³ (bismite).", "Measured: density 9.371 g/cm³ (α (bismite), X-ray).", "Measured: formation enthalpy -571 kJ/mol (298 K).", "Measured: formation enthalpy -574 kJ/mol (monoclinic, 298 K).", "Measured: volume 16.51 Å³/atom (diffraction).", "Measured: volume 16.47 Å³/atom (diffraction)."], "notes_on_the_results": {"notes": ["Through its 5 O, Bi1 shares edges with 4 Bi, and corners with 6 Bi (Bi–O–Bi 107 to 145°). Through its 6 O, Bi2 shares edges with 5 Bi, and corners with 6 Bi (Bi–O–Bi 114 to 145°).", "Another structure of this formula, a measured one (COD 4332559) in space group Pccn, lies 3 meV per atom above the crystal, which counts as a tie, and its volume is about 9% larger.", "The relaxed crystal is itself among the listed phases, one from the Materials Project, and the Materials Project or the COD lists a sample in its space group.", "No moments survive from a start with parallel spins.", "The band gap is indirect, from a point near k = (0.14, 0, −0.52) to Γ. The least direct gap lies at a point near k = (0.27, 0, 0.28). Here k is in the reciprocal axes of the conventional cell.", "Without spin–orbit coupling, a wide gap in r²SCAN of an oxide of Bi is typically within about 10% of the measured edge of absorption."]}, "run_times": {"relaxation_and_ground_state": ["r²SCAN single point, 2 runs (20 atoms): 6 s (20 k-points) and 14 s (36 k-points, spin-polarised) on 4 vCPUs.", "r²SCAN single point (20 atoms, 120 k-points): 6 s on 16 vCPUs (AMD EPYC).", "r²SCAN relaxation (20 atoms, 36 k-points, 7 steps): 7 s on 16 vCPUs (AMD EPYC).", "r²SCAN single point with band energies, 2 runs (20 atoms, 36 k-points): 5 s (bands at 36 k-points) and 8 s (bands at 89 k-points) on 16 vCPUs (AMD EPYC).", "r²SCAN single point with band energies, 2 runs (20 atoms, 36 k-points, bands at 10 k-points): 10 s each on 4 vCPUs (Intel Xeon).", "r²SCAN+SOC single point with band energies, 2 runs (20 atoms, 20 k-points): 11 s (with a search for the band edges over many further k-points) and 12 s (bands at 17 k-points) on 16 vCPUs (AMD EPYC).", "Together these used 16 vCPU-minutes."]}}